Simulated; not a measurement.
{"formula": "Mg3NiCu2", "space_group": "Cmmm", "property": "electric field gradients and quadrupole couplings", "method": {"name": "r²SCAN", "program": "our DFT code", "known_error": "In our tests on 74 crystals, 83 quadrupole couplings of various elements lay typically 10% from the measured ones, and within 25% four times in five, though small ones can be far off."}, "notes": ["The gradients are for atoms at rest. Vzz is the tensor's principal value of largest size. A coupling is the size of eQVzz/h, for the isotope's tabulated quadrupole moment Q (Stone, IAEA, INDC(NDS)-0833, 2021). A site's number counts its element's sites in the structure's order.", "The gradient at Ni is less sure than the known error says. In our repeats of gradients over 0.3 × 10²¹ V/m² that passed our other checks, our DFT code's and VASP's sizes differed by over a quarter at 17 of 48 sites of Ni and 12 of 44 of Ir, against 4% of all others."], "caution": "Some of these results are doubtful; see the notes after them.", "structure": {"cell": {"a": 4.36, "b": 13.098, "c": 3.084}, "sites": [["Mg", "2a", 0, 0, 0], ["Mg", "4i", 0, 0.3379, 0], ["Ni", "2c", 0.5, 0, 0.5], ["Cu", "4j", 0, 0.1683, 0.5]], "relaxed_in": "r²SCAN", "starting_structure": "a calculated one from the Alexandria database"}, "values": {"sites": {"Mg1": {"Vzz_1e21_V_per_m2": -0.52, "asymmetry": 0.69, "isotope": "25Mg", "quadrupole_coupling_size_MHz": 2.49, "highest_NQR_line_MHz": 0.693}, "Mg2": {"Vzz_1e21_V_per_m2": -0.25, "asymmetry": 0.97, "isotope": "25Mg", "quadrupole_coupling_size_MHz": 1.21, "highest_NQR_line_MHz": 0.321}, "Ni": {"Vzz_1e21_V_per_m2": -0.64, "asymmetry": 0.1, "isotope": "61Ni", "quadrupole_coupling_size_MHz": 2.51, "highest_NQR_line_MHz": 1.26}, "Cu": {"Vzz_1e21_V_per_m2": 0.67, "asymmetry": 0.04, "Vzz_axis": "along c", "isotope": "63Cu", "quadrupole_coupling_size_MHz": 3.58, "highest_NQR_line_MHz": 1.79}}}, "ground_state": {"method": "r²SCAN", "program": "our DFT code", "energy_above_hull_meV_per_atom": 62, "magnetic_order": "none"}, "notes_on_the_results": {"notes": ["At Cu, a coarser mesh of k-points changes the gradient by 15%.", "By Löwdin's projections, Cu's d orbitals hold 9.86 electrons, and dxy + dx²−y² − (dxz + dyz)/2 − dz² is 0.00, with z along the axis of Vzz. These counts move charge from anions to cations, so they compare only between sites with like neighbours, and to about 0.03 electron. A positive imbalance makes Vzz more positive, but uneven p orbitals, which aren't counted, often outweigh it.", "At Mg1, Mg2 and Ni, a coarser mesh of k-points may change the gradient by up to a quarter, or by 0.04 × 10²¹ V/m² where it is small.", "Where the asymmetry is near 1, Vzz's sign and axis say little."]}, "run_times": {"this_property": ["Our DFT code, r²SCAN single point with electric field gradients (6 atoms, 4,500 k-points): 20 s on 16 vCPUs (AMD EPYC).", "Our DFT code, r²SCAN single point with electric field gradients (6 atoms, 2,112 k-points): 41 s on 4 vCPUs (AMD EPYC).", "Our DFT code, r²SCAN single point (6 atoms, 972 k-points): 27 s on 4 vCPUs (AMD EPYC).", "Together these used 9.9 vCPU-minutes."]}}